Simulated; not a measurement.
{"series": "A molecule breaks one of a surface atom's bonds (the proton's relay: none; the surface: β-Si₃N₄(10-10) with 4.5 NH₂ and 4.5 NH per nm²; the site: 1; the bond: to NH₂; the atom's end groups: (NH₂); the atom's bonds to the solid: 3)", "what_changes": "the etchant", "about": "These values are gathered from the members' own records, and the series may have further members that aren't given here. A pair of members is compared in the methods that have both. The methods disagree on it if two put it in opposite orders, each by more than any stated margin, and it's otherwise too close to tell if one is within that margin. Signs are counted likewise. A percentage is null where the mean size is within the margin. Agreement between methods doesn't show that they're right.", "quantities": [{"quantity": "the barrier from the lowest earlier minimum on the surface to the saddle, in eV", "methods_and_checks": ["Plane-wave PAW DFT on slabs in VASP 6.6.1, with no zero-point terms. A learned potential proposed the structures, r²SCAN+rVV10 converged them, and any other method is a single point on those. Where 17 saddles from the same search were set against experiments, mostly for small molecules on silicon and metals, r²SCAN+rVV10's energy from the gas was off by 0.38 eV on average (70% of their mean size), and too low in 16. Against seven measured activation energies of eliminations from silanes, halodisilanes and germanes in the gas, r²SCAN+rVV10 with zero-point terms was off by 0.18 eV on average (8%), and missed our mark on the changes between like reactions (0.28 eV off, or about 100% of their mean size). On those molecules ωB97M-V (7%) and CCSD(T) (5%) met our marks. The highest step of one atom's removal didn't predict the measured activation energies of eight whole etches of Si and SiO₂, and missed our mark. Three of those, all by halogens or their atoms, had a stage for which no path to a stable product was found, and the other five were off by 0.8 eV on average (about 80%). These checks, and any counts of repeated searches, are from calculations in our DFT code, another code. The quickest 26 of 28 steps that were searched afresh in both codes had the same sort of outcome, though in one a search found only a part of the path. Their r²SCAN+rVV10 barriers and other energies differed by a mean 0.018 eV (under 2%), and by at most 0.05 eV but for two reaction energies (0.13 and 0.28 eV), whose searches probably found different products. The other 2 weren't compared. RPBE has no dispersion term, so can put a state that dispersion binds, as it does a large adsorbed molecule, far too high. The methods' agreement is therefore also counted without it. A value “on a cluster” is a hybrid's on the slab, corrected to the named method on a cluster that is cut from it, and so isn't independent of that hybrid's."], "members": [{"member": "HCl", "note": "Its own record lists a doubt. Its path starts with one bond already parted, for which no saddle was located. In its adsorbed complex a proton is shared or has passed to a base.", "r²SCAN+rVV10": 1.37, "CCSD(T) on a cluster": 1.43, "HSE06-D3(BJ)": 1.43, "rev-vdW-DF2": 1.28, "RPBE": 1.41, "ωB97M-V on a cluster": 1.38}, {"member": "HF", "note": "Only a later part of the step has a saddle."}, {"member": "H₂O", "r²SCAN+rVV10": 1.25, "CCSD(T) on a cluster": 1.4, "HSE06-D3(BJ)": 1.32, "rev-vdW-DF2": 1.18, "RPBE": 1.44, "ωB97M-V on a cluster": 1.32}], "agreement": {"margin": 0.03, "all methods but CCSD(T) on a cluster and RPBE and ωB97M-V on a cluster": {"on_each_member's_sign": {"agree": 2, "disagree": 0}, "on_each_pair's_order": {"agree": 1, "disagree": 0}}, "all methods": {"on_each_member's_sign": {"agree": 2, "disagree": 0}, "on_each_pair's_order": {"agree": 0, "disagree": 0, "too_close_to_tell": 1}}, "HSE06-D3(BJ) against r²SCAN+rVV10": {"on_each_member's_sign": {"agree": 2, "disagree": 0}, "on_each_pair's_order": {"agree": 1, "disagree": 0}, "mean_difference": 0.065, "mean_absolute_difference_as_percent_of_the_mean_size": 5.0, "mean_absolute_difference_in_changes_between_members_as_percent_of_their_mean_size": 8.3}, "rev-vdW-DF2 against r²SCAN+rVV10": {"on_each_member's_sign": {"agree": 2, "disagree": 0}, "on_each_pair's_order": {"agree": 1, "disagree": 0}, "mean_difference": -0.08, "mean_absolute_difference_as_percent_of_the_mean_size": 6.1, "mean_absolute_difference_in_changes_between_members_as_percent_of_their_mean_size": 16.7}, "CCSD(T) on a cluster against r²SCAN+rVV10": {"on_each_member's_sign": {"agree": 2, "disagree": 0}, "on_each_pair's_order": {"agree": 0, "disagree": 0, "too_close_to_tell": 1}, "mean_difference": 0.105, "mean_absolute_difference_as_percent_of_the_mean_size": 8.0, "mean_absolute_difference_in_changes_between_members_as_percent_of_their_mean_size": 75.0}, "RPBE against r²SCAN+rVV10": {"on_each_member's_sign": {"agree": 2, "disagree": 0}, "on_each_pair's_order": {"agree": 0, "disagree": 0, "too_close_to_tell": 1}, "mean_difference": 0.115, "mean_absolute_difference_as_percent_of_the_mean_size": 8.8, "mean_absolute_difference_in_changes_between_members_as_percent_of_their_mean_size": 125.0}, "ωB97M-V on a cluster against r²SCAN+rVV10": {"on_each_member's_sign": {"agree": 2, "disagree": 0}, "on_each_pair's_order": {"agree": 1, "disagree": 0}, "mean_difference": 0.04, "mean_absolute_difference_as_percent_of_the_mean_size": 3.1, "mean_absolute_difference_in_changes_between_members_as_percent_of_their_mean_size": 50.0}}}, {"quantity": "the largest rise on the whole way from the reactants to the products, any desorption included, in eV", "methods_and_checks": ["Plane-wave PAW DFT on slabs in VASP 6.6.1, with no zero-point terms. A learned potential proposed the structures, r²SCAN+rVV10 converged them, and any other method is a single point on those. Where 17 saddles from the same search were set against experiments, mostly for small molecules on silicon and metals, r²SCAN+rVV10's energy from the gas was off by 0.38 eV on average (70% of their mean size), and too low in 16. Against seven measured activation energies of eliminations from silanes, halodisilanes and germanes in the gas, r²SCAN+rVV10 with zero-point terms was off by 0.18 eV on average (8%), and missed our mark on the changes between like reactions (0.28 eV off, or about 100% of their mean size). On those molecules ωB97M-V (7%) and CCSD(T) (5%) met our marks. The highest step of one atom's removal didn't predict the measured activation energies of eight whole etches of Si and SiO₂, and missed our mark. Three of those, all by halogens or their atoms, had a stage for which no path to a stable product was found, and the other five were off by 0.8 eV on average (about 80%). These checks, and any counts of repeated searches, are from calculations in our DFT code, another code. The quickest 26 of 28 steps that were searched afresh in both codes had the same sort of outcome, though in one a search found only a part of the path. Their r²SCAN+rVV10 barriers and other energies differed by a mean 0.018 eV (under 2%), and by at most 0.05 eV but for two reaction energies (0.13 and 0.28 eV), whose searches probably found different products. The other 2 weren't compared. RPBE has no dispersion term, so can put a state that dispersion binds, as it does a large adsorbed molecule, far too high. The methods' agreement is therefore also counted without it. A value “on a cluster” is a hybrid's on the slab, corrected to the named method on a cluster that is cut from it, and so isn't independent of that hybrid's."], "members": [{"member": "HCl", "note": "Its own record lists a doubt. Its path starts with one bond already parted, for which no saddle was located. In its adsorbed complex a proton is shared or has passed to a base.", "r²SCAN+rVV10": 1.37, "CCSD(T) on a cluster": 1.43, "HSE06-D3(BJ)": 1.43, "rev-vdW-DF2": 1.28, "RPBE": 1.41, "ωB97M-V on a cluster": 1.38}, {"member": "HF", "note": "Only a later part of the step has a saddle."}, {"member": "H₂O", "r²SCAN+rVV10": 1.25, "CCSD(T) on a cluster": 1.4, "HSE06-D3(BJ)": 1.32, "rev-vdW-DF2": 1.18, "RPBE": 1.44, "ωB97M-V on a cluster": 1.32}], "agreement": {"margin": 0.03, "all methods but CCSD(T) on a cluster and RPBE and ωB97M-V on a cluster": {"on_each_member's_sign": {"agree": 2, "disagree": 0}, "on_each_pair's_order": {"agree": 1, "disagree": 0}}, "all methods": {"on_each_member's_sign": {"agree": 2, "disagree": 0}, "on_each_pair's_order": {"agree": 0, "disagree": 0, "too_close_to_tell": 1}}, "HSE06-D3(BJ) against r²SCAN+rVV10": {"on_each_member's_sign": {"agree": 2, "disagree": 0}, "on_each_pair's_order": {"agree": 1, "disagree": 0}, "mean_difference": 0.065, "mean_absolute_difference_as_percent_of_the_mean_size": 5.0, "mean_absolute_difference_in_changes_between_members_as_percent_of_their_mean_size": 8.3}, "rev-vdW-DF2 against r²SCAN+rVV10": {"on_each_member's_sign": {"agree": 2, "disagree": 0}, "on_each_pair's_order": {"agree": 1, "disagree": 0}, "mean_difference": -0.08, "mean_absolute_difference_as_percent_of_the_mean_size": 6.1, "mean_absolute_difference_in_changes_between_members_as_percent_of_their_mean_size": 16.7}, "CCSD(T) on a cluster against r²SCAN+rVV10": {"on_each_member's_sign": {"agree": 2, "disagree": 0}, "on_each_pair's_order": {"agree": 0, "disagree": 0, "too_close_to_tell": 1}, "mean_difference": 0.105, "mean_absolute_difference_as_percent_of_the_mean_size": 8.0, "mean_absolute_difference_in_changes_between_members_as_percent_of_their_mean_size": 75.0}, "RPBE against r²SCAN+rVV10": {"on_each_member's_sign": {"agree": 2, "disagree": 0}, "on_each_pair's_order": {"agree": 0, "disagree": 0, "too_close_to_tell": 1}, "mean_difference": 0.115, "mean_absolute_difference_as_percent_of_the_mean_size": 8.8, "mean_absolute_difference_in_changes_between_members_as_percent_of_their_mean_size": 125.0}, "ωB97M-V on a cluster against r²SCAN+rVV10": {"on_each_member's_sign": {"agree": 2, "disagree": 0}, "on_each_pair's_order": {"agree": 1, "disagree": 0}, "mean_difference": 0.04, "mean_absolute_difference_as_percent_of_the_mean_size": 3.1, "mean_absolute_difference_in_changes_between_members_as_percent_of_their_mean_size": 50.0}}}, {"quantity": "the saddle's energy from the gas, in eV", "methods_and_checks": ["Plane-wave PAW DFT on slabs in VASP 6.6.1, with no zero-point terms. A learned potential proposed the structures, r²SCAN+rVV10 converged them, and any other method is a single point on those. Where 17 saddles from the same search were set against experiments, mostly for small molecules on silicon and metals, r²SCAN+rVV10's energy from the gas was off by 0.38 eV on average (70% of their mean size), and too low in 16. Against seven measured activation energies of eliminations from silanes, halodisilanes and germanes in the gas, r²SCAN+rVV10 with zero-point terms was off by 0.18 eV on average (8%), and missed our mark on the changes between like reactions (0.28 eV off, or about 100% of their mean size). On those molecules ωB97M-V (7%) and CCSD(T) (5%) met our marks. The highest step of one atom's removal didn't predict the measured activation energies of eight whole etches of Si and SiO₂, and missed our mark. Three of those, all by halogens or their atoms, had a stage for which no path to a stable product was found, and the other five were off by 0.8 eV on average (about 80%). These checks, and any counts of repeated searches, are from calculations in our DFT code, another code. The quickest 26 of 28 steps that were searched afresh in both codes had the same sort of outcome, though in one a search found only a part of the path. Their r²SCAN+rVV10 barriers and other energies differed by a mean 0.018 eV (under 2%), and by at most 0.05 eV but for two reaction energies (0.13 and 0.28 eV), whose searches probably found different products. The other 2 weren't compared. RPBE has no dispersion term, so can put a state that dispersion binds, as it does a large adsorbed molecule, far too high. The methods' agreement is therefore also counted without it. A value “on a cluster” is a hybrid's on the slab, corrected to the named method on a cluster that is cut from it, and so isn't independent of that hybrid's."], "members": [{"member": "HCl", "note": "Its own record lists a doubt. Its path starts with one bond already parted, for which no saddle was located. In its adsorbed complex a proton is shared or has passed to a base.", "r²SCAN+rVV10": -0.15, "CCSD(T) on a cluster": 0.05, "HSE06-D3(BJ)": -0.14, "rev-vdW-DF2": -0.18, "RPBE": 0.44, "ωB97M-V on a cluster": -0.08}, {"member": "HF", "note": "Only a later part of the step has a saddle."}, {"member": "H₂O", "r²SCAN+rVV10": 0.66, "CCSD(T) on a cluster": 0.86, "HSE06-D3(BJ)": 0.74, "rev-vdW-DF2": 0.62, "RPBE": 1.25, "ωB97M-V on a cluster": 0.76}], "agreement": {"margin": 0.03, "all methods but CCSD(T) on a cluster and RPBE and ωB97M-V on a cluster": {"on_each_member's_sign": {"agree": 2, "disagree": 0}, "on_each_pair's_order": {"agree": 1, "disagree": 0}}, "all methods": {"on_each_member's_sign": {"agree": 1, "disagree": 1}, "on_each_pair's_order": {"agree": 1, "disagree": 0}}, "HSE06-D3(BJ) against r²SCAN+rVV10": {"on_each_member's_sign": {"agree": 2, "disagree": 0}, "on_each_pair's_order": {"agree": 1, "disagree": 0}, "mean_difference": 0.045, "mean_absolute_difference_as_percent_of_the_mean_size": 11.1, "mean_absolute_difference_in_changes_between_members_as_percent_of_their_mean_size": 8.6}, "rev-vdW-DF2 against r²SCAN+rVV10": {"on_each_member's_sign": {"agree": 2, "disagree": 0}, "on_each_pair's_order": {"agree": 1, "disagree": 0}, "mean_difference": -0.035, "mean_absolute_difference_as_percent_of_the_mean_size": 8.6, "mean_absolute_difference_in_changes_between_members_as_percent_of_their_mean_size": 1.2}, "CCSD(T) on a cluster against r²SCAN+rVV10": {"on_each_member's_sign": {"agree": 1, "disagree": 1}, "on_each_pair's_order": {"agree": 1, "disagree": 0}, "mean_difference": 0.2, "mean_absolute_difference_as_percent_of_the_mean_size": 49.4, "mean_absolute_difference_in_changes_between_members_as_percent_of_their_mean_size": 0.0}, "RPBE against r²SCAN+rVV10": {"on_each_member's_sign": {"agree": 1, "disagree": 1}, "on_each_pair's_order": {"agree": 1, "disagree": 0}, "mean_difference": 0.59, "mean_absolute_difference_as_percent_of_the_mean_size": 145.7, "mean_absolute_difference_in_changes_between_members_as_percent_of_their_mean_size": 0.0}, "ωB97M-V on a cluster against r²SCAN+rVV10": {"on_each_member's_sign": {"agree": 2, "disagree": 0}, "on_each_pair's_order": {"agree": 1, "disagree": 0}, "mean_difference": 0.085, "mean_absolute_difference_as_percent_of_the_mean_size": 21.0, "mean_absolute_difference_in_changes_between_members_as_percent_of_their_mean_size": 3.7}}}, {"quantity": "the adsorption energy, in eV", "methods_and_checks": ["Plane-wave PAW DFT on slabs in VASP 6.6.1, with no zero-point terms. A learned potential proposed the structures, r²SCAN+rVV10 converged them, and any other method is a single point on those. Where 17 saddles from the same search were set against experiments, mostly for small molecules on silicon and metals, r²SCAN+rVV10's energy from the gas was off by 0.38 eV on average (70% of their mean size), and too low in 16. Against seven measured activation energies of eliminations from silanes, halodisilanes and germanes in the gas, r²SCAN+rVV10 with zero-point terms was off by 0.18 eV on average (8%), and missed our mark on the changes between like reactions (0.28 eV off, or about 100% of their mean size). On those molecules ωB97M-V (7%) and CCSD(T) (5%) met our marks. The highest step of one atom's removal didn't predict the measured activation energies of eight whole etches of Si and SiO₂, and missed our mark. Three of those, all by halogens or their atoms, had a stage for which no path to a stable product was found, and the other five were off by 0.8 eV on average (about 80%). These checks, and any counts of repeated searches, are from calculations in our DFT code, another code. The quickest 26 of 28 steps that were searched afresh in both codes had the same sort of outcome, though in one a search found only a part of the path. Their r²SCAN+rVV10 barriers and other energies differed by a mean 0.018 eV (under 2%), and by at most 0.05 eV but for two reaction energies (0.13 and 0.28 eV), whose searches probably found different products. The other 2 weren't compared. RPBE has no dispersion term, so can put a state that dispersion binds, as it does a large adsorbed molecule, far too high. The methods' agreement is therefore also counted without it. A value “on a cluster” is a hybrid's on the slab, corrected to the named method on a cluster that is cut from it, and so isn't independent of that hybrid's."], "members": [{"member": "HCl", "note": "Its own record lists a doubt. Its path starts with one bond already parted, for which no saddle was located. In its adsorbed complex a proton is shared or has passed to a base.", "r²SCAN+rVV10": -1.52, "CCSD(T) on a cluster": -1.38, "HSE06-D3(BJ)": -1.57, "rev-vdW-DF2": -1.47, "RPBE": -0.97, "ωB97M-V on a cluster": -1.47}, {"member": "HF", "note": "Its own record lists a doubt. Its path starts with one bond already parted, for which no saddle was located.", "r²SCAN+rVV10": -0.88, "CCSD(T) on a cluster": -0.69, "HSE06-D3(BJ)": -0.81, "rev-vdW-DF2": -0.85, "RPBE": -0.53, "ωB97M-V on a cluster": -0.76}, {"member": "H₂O", "r²SCAN+rVV10": -0.59, "CCSD(T) on a cluster": -0.55, "HSE06-D3(BJ)": -0.58, "rev-vdW-DF2": -0.56, "RPBE": -0.19, "ωB97M-V on a cluster": -0.57}], "agreement": {"margin": 0.03, "all methods but CCSD(T) on a cluster and RPBE and ωB97M-V on a cluster": {"on_each_member's_sign": {"agree": 3, "disagree": 0}, "on_each_pair's_order": {"agree": 3, "disagree": 0}}, "all methods": {"on_each_member's_sign": {"agree": 3, "disagree": 0}, "on_each_pair's_order": {"agree": 3, "disagree": 0}}, "HSE06-D3(BJ) against r²SCAN+rVV10": {"on_each_member's_sign": {"agree": 3, "disagree": 0}, "on_each_pair's_order": {"agree": 3, "disagree": 0}, "mean_difference": 0.01, "mean_absolute_difference_as_percent_of_the_mean_size": 4.3, "mean_absolute_difference_in_changes_between_members_as_percent_of_their_mean_size": 12.9}, "rev-vdW-DF2 against r²SCAN+rVV10": {"on_each_member's_sign": {"agree": 3, "disagree": 0}, "on_each_pair's_order": {"agree": 3, "disagree": 0}, "mean_difference": 0.0367, "mean_absolute_difference_as_percent_of_the_mean_size": 3.7, "mean_absolute_difference_in_changes_between_members_as_percent_of_their_mean_size": 2.2}, "CCSD(T) on a cluster against r²SCAN+rVV10": {"on_each_member's_sign": {"agree": 3, "disagree": 0}, "on_each_pair's_order": {"agree": 3, "disagree": 0}, "mean_difference": 0.123, "mean_absolute_difference_as_percent_of_the_mean_size": 12.4, "mean_absolute_difference_in_changes_between_members_as_percent_of_their_mean_size": 16.1}, "RPBE against r²SCAN+rVV10": {"on_each_member's_sign": {"agree": 3, "disagree": 0}, "on_each_pair's_order": {"agree": 3, "disagree": 0}, "mean_difference": 0.433, "mean_absolute_difference_as_percent_of_the_mean_size": 43.5, "mean_absolute_difference_in_changes_between_members_as_percent_of_their_mean_size": 21.5}, "ωB97M-V on a cluster against r²SCAN+rVV10": {"on_each_member's_sign": {"agree": 3, "disagree": 0}, "on_each_pair's_order": {"agree": 3, "disagree": 0}, "mean_difference": 0.0633, "mean_absolute_difference_as_percent_of_the_mean_size": 6.4, "mean_absolute_difference_in_changes_between_members_as_percent_of_their_mean_size": 10.8}}}, {"quantity": "the reaction energy, in eV", "methods_and_checks": ["Plane-wave PAW DFT on slabs in VASP 6.6.1, with no zero-point terms. A learned potential proposed the structures, r²SCAN+rVV10 converged them, and any other method is a single point on those. Where 17 saddles from the same search were set against experiments, mostly for small molecules on silicon and metals, r²SCAN+rVV10's energy from the gas was off by 0.38 eV on average (70% of their mean size), and too low in 16. Against seven measured activation energies of eliminations from silanes, halodisilanes and germanes in the gas, r²SCAN+rVV10 with zero-point terms was off by 0.18 eV on average (8%), and missed our mark on the changes between like reactions (0.28 eV off, or about 100% of their mean size). On those molecules ωB97M-V (7%) and CCSD(T) (5%) met our marks. The highest step of one atom's removal didn't predict the measured activation energies of eight whole etches of Si and SiO₂, and missed our mark. Three of those, all by halogens or their atoms, had a stage for which no path to a stable product was found, and the other five were off by 0.8 eV on average (about 80%). These checks, and any counts of repeated searches, are from calculations in our DFT code, another code. The quickest 26 of 28 steps that were searched afresh in both codes had the same sort of outcome, though in one a search found only a part of the path. Their r²SCAN+rVV10 barriers and other energies differed by a mean 0.018 eV (under 2%), and by at most 0.05 eV but for two reaction energies (0.13 and 0.28 eV), whose searches probably found different products. The other 2 weren't compared. RPBE has no dispersion term, so can put a state that dispersion binds, as it does a large adsorbed molecule, far too high. The methods' agreement is therefore also counted without it. A value “on a cluster” is a hybrid's on the slab, corrected to the named method on a cluster that is cut from it, and so isn't independent of that hybrid's."], "members": [{"member": "HCl", "note": "Its own record lists a doubt. In its adsorbed complex a proton is shared or has passed to a base.", "r²SCAN+rVV10": -0.29, "CCSD(T) on a cluster": -0.27, "HSE06-D3(BJ)": -0.34, "rev-vdW-DF2": -0.28, "RPBE": -0.27, "ωB97M-V on a cluster": -0.3}, {"member": "HF", "note": "Its own record lists a doubt. It's to the lowest product found. The path's own is -1.03 eV in r²SCAN+rVV10.", "r²SCAN+rVV10": -1.14, "HSE06-D3(BJ)": -1.01, "rev-vdW-DF2": -1.03, "RPBE": -1.19}, {"member": "H₂O", "note": "It's to the lowest product found. The path's own is -0.66 eV in r²SCAN+rVV10.", "r²SCAN+rVV10": -0.79, "HSE06-D3(BJ)": -0.71, "rev-vdW-DF2": -0.74, "RPBE": -0.8}], "agreement": {"margin": 0.03, "all methods but CCSD(T) on a cluster and RPBE and ωB97M-V on a cluster": {"on_each_member's_sign": {"agree": 3, "disagree": 0}, "on_each_pair's_order": {"agree": 3, "disagree": 0}}, "all methods": {"on_each_member's_sign": {"agree": 3, "disagree": 0}, "on_each_pair's_order": {"agree": 3, "disagree": 0}}, "HSE06-D3(BJ) against r²SCAN+rVV10": {"on_each_member's_sign": {"agree": 3, "disagree": 0}, "on_each_pair's_order": {"agree": 3, "disagree": 0}, "mean_difference": 0.0533, "mean_absolute_difference_as_percent_of_the_mean_size": 11.7, "mean_absolute_difference_in_changes_between_members_as_percent_of_their_mean_size": 21.2}, "rev-vdW-DF2 against r²SCAN+rVV10": {"on_each_member's_sign": {"agree": 3, "disagree": 0}, "on_each_pair's_order": {"agree": 3, "disagree": 0}, "mean_difference": 0.0567, "mean_absolute_difference_as_percent_of_the_mean_size": 7.7, "mean_absolute_difference_in_changes_between_members_as_percent_of_their_mean_size": 11.8}, "RPBE against r²SCAN+rVV10": {"on_each_member's_sign": {"agree": 3, "disagree": 0}, "on_each_pair's_order": {"agree": 3, "disagree": 0}, "mean_difference": -0.0133, "mean_absolute_difference_as_percent_of_the_mean_size": 3.6, "mean_absolute_difference_in_changes_between_members_as_percent_of_their_mean_size": 8.2}}}]}